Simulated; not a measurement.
{"material": "amorphous Nb₆₁Ge₂₅Ga₁₄ oxide", "family": "optical oxide films and glasses", "design": {"base": "Nb", "second": "Ga", "second_percent": 14, "third": "Ge", "third_percent": 25, "fourth": null, "fourth_percent": 0}, "nominal_atomic_percent": {"Ga": 4.33, "Ge": 7.73, "Nb": 18.86, "O": 69.09}, "method": "One cell of this glass, which learned potentials quenched from the melt and DFT then relaxed. One cell's values scatter about the glass's. Springs kept the hot anions from pairing. So fast a quench leaves more disorder than a real glass has, and the composition may really crystallise or unmix. VASP then calculated the cells in r²SCAN+rVV10 at one k-point, without spin. A cell counts as relaxed if no force is over 0.15 eV/Å. A learned potential proposes how the ions follow a strain or a field, and directions in which it slides are pinned. That can leave one cell's modulus a fifth too high. The moduli are Voigt's averages, an upper bound. Neighbours are counted within 1.32 times the cation's usual distance to its three nearest anions, and their means are over the cations. The mean bond length averages each kind of bond's median. The formation energy is from the elements' crystals and molecules, whose runs had their own cutoff and k-meshes, with no correction. The electrons' responses are plain r²SCAN's. The spectrum is of independent electrons on a finer mesh, with the empty bands raised by HSE06's shift. Tauc's line is fitted where α is 30,000 to 200,000 per cm, and no gap is given where it ends well below the cells' lowest transitions. The index is at 633 nm, from ε∞ in a finite field, with that spectrum's dispersion.", "check_against_measurements": {"summary": "Against measurements on dense films and bulk glasses of oxides and oxynitrides, this method's mean error, and its root-mean-square error in a change, were: density 1% low and 5% (45 cases); Young's modulus 18% low and 21% (29 cases); index 1% high and 3% (34 cases); dielectric constant κ 3% low and 37% (76 cases); Tauc gap 13% low and 23% (31 cases, and 1 with no value). Over amorphous materials of all sorts, they were 1% high and 2% for 50 bond lengths, and 1% high and 13% for 53 coordination numbers. No formation energy or thermal conductivity was compared.", "properties": {"density": {"bar": "met", "least_change_taken_as_resolved": "12%"}, "Young's modulus": {"bar": "missed, with an error in a change of 21% (23% among films), against a bar of 11% and 64% for predicting no change", "least_change_taken_as_resolved": "26%"}, "refractive index": {"bar": "missed, with an error in a change of 4.1% among films, against a bar of 3.5% and 19% for predicting no change", "least_change_taken_as_resolved": "7%"}, "dielectric constant κ": {"bar": "missed, with an error in a change of 37% (45% among films), against a bar of 15% and 90% for predicting no change", "least_change_taken_as_resolved": "57%"}, "Tauc gap": {"bar": "missed, with an error in a change of 23%, against a bar of 9% and 39% for predicting no change", "least_change_taken_as_resolved": "26%"}, "mean bond length": {"bar": "missed, with an error in a change of 2.7% among films, against a bar of 2% and 22% for predicting no change", "least_change_taken_as_resolved": "4%"}, "mean coordination number": {"bar": "missed, with an error in a change of 13% (15% among films), against a bar of 10% and 69% for predicting no change", "least_change_taken_as_resolved": "17%"}}}, "atoms_in_the_cell": {"Ga": 4, "Ge": 8, "Nb": 20, "O": 72}, "density_g_per_cm3": 4.079, "youngs_modulus_gpa": 61.201, "mean_coordination": 5.0, "mean_bond_length_angstrom": 1.894, "formation_energy_ev_per_atom": -2.473, "static_dielectric_constant": 17.317, "refractive_index": 1.976, "tauc_gap_ev": 4.366, "bulk_modulus_gpa": 41.787, "shear_modulus_gpa": 24.366, "electronic_dielectric_constant": 3.734, "hse06_gap_between_levels_at_gamma_ev": 4.407, "failures": [], "structure_from_the_learned_potential": {"cubic_cell_side_angstrom": 11.805, "positions_angstrom": {"Ga": [[9.247, 5.894, 1.109], [1.747, 7.173, 8.842], [11.703, 0.116, 1.248], [0.411, 9.907, 3.725]], "Ge": [[4.611, 11.074, 4.872], [5.422, 2.991, 2.137], [9.39, 0.288, 11.142], [2.851, 5.352, 11.071], [4.181, 8.235, 0.155], [10.867, 8.121, 8.33], [7.677, 10.67, 8.653], [6.887, 1.396, 4.579]], "Nb": [[9.563, 2.525, 6.205], [6.766, 2.554, 8.419], [10.168, 10.587, 6.048], [11.552, 6.346, 3.708], [7.617, 3.147, 0.213], [9.129, 11.143, 2.651], [2.093, 4.071, 2.721], [7.135, 7.991, 1.972], [11.748, 4.663, 11.314], [2.519, 5.748, 5.835], [4.916, 0.089, 7.686], [4.905, 5.665, 8.554], [7.917, 7.428, 10.048], [3.094, 10.905, 1.953], [4.704, 1.233, 11.191], [4.887, 8.838, 8.756], [10.417, 3.011, 2.535], [8.137, 6.238, 5.116], [9.858, 4.853, 8.207], [5.475, 7.587, 5.288]], "O": [[5.986, 8.033, 3.361], [4.866, 9.388, 5.214], [3.377, 2.291, 11.291], [6.282, 5.855, 4.765], [1.682, 0.162, 1.366], [6.95, 0.557, 8.501], [9.435, 8.303, 9.317], [4.253, 11.591, 0.473], [4.445, 11.544, 3.212], [2.641, 4.249, 4.481], [1.435, 5.751, 10.061], [8.906, 11.043, 9.879], [5.85, 8.076, 0.613], [1.302, 5.741, 2.558], [3.664, 5.045, 7.152], [8.618, 2.991, 8.098], [8.016, 0.619, 3.478], [5.229, 1.997, 7.44], [0.491, 8.396, 9.248], [4.105, 4.746, 10.013], [10.878, 6.124, 0.134], [6.118, 0.073, 5.429], [9.926, 3.002, 4.394], [1.67, 6.835, 7.058], [8.518, 5.83, 9.196], [8.701, 10.503, 7.276], [8.323, 7.382, 0.083], [6.992, 9.149, 9.507], [8.69, 1.886, 11.034], [10.831, 8.97, 6.83], [3.708, 9.972, 8.094], [0.212, 8.099, 3.592], [6.286, 2.627, 10.255], [11.036, 10.478, 2.331], [10.874, 4.213, 9.692], [5.281, 7.391, 7.24], [6.334, 4.238, 1.341], [5.994, 1.804, 0.898], [9.832, 6.753, 4.469], [5.83, 2.502, 3.758], [3.242, 9.139, 1.291], [8.478, 4.704, 11.677], [6.083, 6.815, 9.663], [10.836, 3.629, 7.016], [10.396, 5.069, 2.51], [10.82, 6.391, 7.882], [8.097, 6.453, 2.518], [3.722, 3.288, 2.089], [3.564, 7.245, 9.058], [4.353, 9.198, 10.537], [9.317, 10.27, 4.472], [0.026, 10.857, 5.217], [0.615, 2.988, 2.858], [7.623, 2.289, 5.886], [7.506, 7.812, 5.779], [0.569, 5.61, 5.14], [4.388, 0.391, 9.44], [3.671, 6.897, 4.958], [8.724, 11.512, 0.87], [11.103, 3.344, 0.588], [1.813, 4.384, 0.319], [8.679, 5.07, 6.435], [8.664, 2.894, 1.797], [8.119, 9.529, 2.309], [3.694, 11.784, 6.193], [6.043, 10.291, 7.726], [10.54, 1.09, 2.376], [10.132, 0.813, 6.371], [3.469, 6.649, 0.231], [2.148, 10.265, 3.431], [6.217, 4.424, 8.125], [11.105, 0.238, 11.36]]}}, "structure_relaxed_by_dft": {"cubic_cell_side_angstrom": 11.636, "positions_angstrom": {"Ga": [[9.085, 5.775, 1.177], [1.704, 7.004, 8.787], [11.583, 0.099, 1.262], [0.72, 9.849, 3.761]], "Ge": [[4.037, 10.823, 4.548], [5.35, 2.84, 2.095], [9.308, 0.174, 11.01], [2.874, 5.165, 10.99], [4.092, 8.126, 0.102], [10.75, 8.147, 8.476], [7.587, 10.533, 8.449], [6.706, 1.248, 4.595]], "Nb": [[9.495, 2.532, 6.195], [6.649, 2.464, 8.025], [10.228, 10.548, 6.071], [11.457, 6.36, 3.681], [7.392, 3.098, 0.036], [9.098, 10.895, 2.722], [2.006, 3.888, 2.69], [6.954, 7.874, 1.95], [11.564, 4.587, 11.171], [2.394, 5.582, 5.796], [4.686, 0.009, 7.297], [4.833, 5.561, 8.418], [7.731, 7.391, 10.03], [3.262, 10.89, 1.686], [4.702, 1.284, 10.784], [4.805, 8.733, 8.565], [10.116, 2.947, 2.481], [8.027, 6.236, 4.848], [9.673, 4.932, 8.039], [5.327, 7.482, 5.135]], "O": [[5.6, 7.81, 3.155], [4.667, 9.254, 5.064], [3.338, 2.266, 11.036], [6.152, 5.759, 4.677], [1.743, 0.247, 1.412], [6.907, 0.588, 8.383], [9.281, 8.291, 9.395], [4.32, 11.361, 0.228], [4.573, 11.502, 2.976], [2.528, 4.089, 4.469], [1.465, 5.512, 9.944], [8.896, 10.922, 9.598], [5.804, 8.129, 0.46], [1.25, 5.602, 2.535], [3.54, 4.897, 7.134], [8.531, 3.087, 7.948], [7.899, 0.456, 3.56], [5.073, 1.975, 7.144], [0.521, 8.183, 9.475], [4.156, 4.627, 9.935], [10.755, 6.045, 0.225], [5.705, 0.034, 5.345], [9.659, 2.881, 4.359], [1.585, 6.736, 6.999], [8.352, 5.877, 9.077], [8.564, 10.289, 7.044], [8.198, 7.279, 0.245], [6.839, 9.089, 9.379], [8.532, 1.751, 10.968], [11.001, 9.169, 7.113], [3.588, 9.827, 7.828], [0.575, 8.024, 3.753], [6.182, 2.616, 10.0], [11.105, 10.269, 2.368], [10.661, 4.277, 9.535], [5.199, 7.275, 7.135], [6.121, 4.147, 1.211], [5.928, 1.695, 0.815], [9.722, 6.921, 4.277], [5.939, 2.535, 3.706], [3.157, 9.052, 1.26], [8.346, 4.64, 11.505], [5.963, 6.759, 9.584], [10.754, 3.689, 6.892], [10.179, 4.967, 2.563], [10.605, 6.506, 7.779], [7.86, 6.298, 2.605], [3.627, 2.993, 2.144], [3.513, 7.097, 8.949], [4.14, 9.105, 10.307], [9.476, 10.063, 4.448], [0.243, 10.812, 5.216], [0.541, 2.831, 2.828], [7.487, 2.084, 5.969], [7.333, 7.804, 5.503], [0.442, 5.477, 5.121], [4.284, 0.45, 9.101], [3.532, 6.721, 4.914], [8.73, 11.016, 0.845], [10.89, 3.25, 0.583], [1.811, 4.23, 0.415], [8.621, 5.122, 6.221], [8.426, 2.849, 1.77], [7.93, 9.321, 2.507], [3.323, 11.627, 5.971], [5.928, 10.152, 7.526], [10.304, 0.979, 2.364], [10.14, 0.846, 6.478], [3.444, 6.52, 0.296], [2.518, 10.308, 3.58], [6.166, 4.375, 7.915], [11.036, 0.243, 11.187]]}}, "run_times": ["melt and quench on the learned potential PET-MAD-S 1.6 (with VASP's single points, to correct its pressure), 6 runs (97 to 104 atoms): 6,763 to 8,861 s each on 4 vCPUs (AMD EPYC).", "r²SCAN+rVV10 relaxation in VASP, 6 runs (97 to 104 atoms): 615 to 2,993 s each on 16 vCPUs (AMD EPYC).", "r²SCAN response to a field in VASP, 4 runs (97 to 104 atoms): 2,530 to 6,513 s each on 16 vCPUs (AMD EPYC, Intel Xeon).", "r²SCAN+rVV10 force constants in VASP, 4 runs (97 to 104 atoms): 837 to 2,164 s each on 16 vCPUs (AMD EPYC, Intel Xeon).", "r²SCAN+rVV10 elastic constants in VASP, 6 runs (97 to 104 atoms): 2,265 to 4,432 s each on 16 vCPUs (AMD EPYC, Intel Xeon).", "HSE06 levels in VASP, 4 runs (97 to 104 atoms): 294 to 443 s each on 16 vCPUs (AMD EPYC, Intel Xeon).", "r²SCAN optical spectrum in VASP, 4 runs (97 to 104 atoms): 956 to 1,664 s each on 16 vCPUs (AMD EPYC, Intel Xeon).", "r²SCAN response to a field in VASP (again, by damped steps, as the Born charges had missed their sum rule), 3 runs (97 to 104 atoms): 2,854 to 9,408 s each on 16 vCPUs (AMD EPYC, Intel Xeon)."]}